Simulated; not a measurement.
{"material": "amorphous Sn₅₂Ga₄₀Zn₈ oxide", "family": "amorphous oxide semiconductors", "design": {"base": "Sn", "second": "Ga", "second_percent": 40, "third": "Zn", "third_percent": 8, "fourth": null, "fourth_percent": 0}, "nominal_atomic_percent": {"Ga": 14.71, "O": 63.24, "Sn": 19.12, "Zn": 2.94}, "method": "One cell of this glass, which learned potentials quenched from the melt and DFT then relaxed. One cell's values scatter about the glass's. Springs kept the hot anions from pairing. So fast a quench leaves more disorder than a real glass has, and the composition may really crystallise or unmix. VASP then calculated the cells in r²SCAN+rVV10 at one k-point, without spin. A cell counts as relaxed if no force is over 0.15 eV/Å. A learned potential proposes how the ions follow a strain or a field, and directions in which it slides are pinned. That can leave one cell's modulus a fifth too high. The moduli are Voigt's averages, an upper bound. Neighbours are counted within 1.32 times the cation's usual distance to its three nearest anions, and their means are over the cations. The mean bond length averages each kind of bond's median. The formation energy is from the elements' crystals and molecules, whose runs had their own cutoff and k-meshes, with no correction. The electrons' responses are plain r²SCAN's. The spectrum is of independent electrons on a finer mesh, with the empty bands raised by HSE06's shift. Tauc's line is fitted where α is 30,000 to 200,000 per cm, and no gap is given where it ends well below the cells' lowest transitions. The index is at 633 nm, from ε∞ in a finite field, with that spectrum's dispersion.", "check_against_measurements": {"summary": "Against measurements on dense films and bulk glasses of oxides and oxynitrides, this method's mean error, and its root-mean-square error in a change, were: density 1% low and 5% (45 cases); Young's modulus 18% low and 21% (29 cases); index 1% high and 3% (34 cases); dielectric constant κ 3% low and 37% (76 cases); Tauc gap 13% low and 23% (31 cases, and 1 with no value). Over amorphous materials of all sorts, they were 1% high and 2% for 50 bond lengths, and 1% high and 13% for 53 coordination numbers. No formation energy or thermal conductivity was compared.", "properties": {"density": {"bar": "met", "least_change_taken_as_resolved": "12%"}, "Young's modulus": {"bar": "missed, with an error in a change of 21% (23% among films), against a bar of 11% and 64% for predicting no change", "least_change_taken_as_resolved": "26%"}, "refractive index": {"bar": "missed, with an error in a change of 4.1% among films, against a bar of 3.5% and 19% for predicting no change", "least_change_taken_as_resolved": "7%"}, "dielectric constant κ": {"bar": "missed, with an error in a change of 37% (45% among films), against a bar of 15% and 90% for predicting no change", "least_change_taken_as_resolved": "57%"}, "mean bond length": {"bar": "missed, with an error in a change of 2.7% among films, against a bar of 2% and 22% for predicting no change", "least_change_taken_as_resolved": "4%"}, "mean coordination number": {"bar": "missed, with an error in a change of 13% (15% among films), against a bar of 10% and 69% for predicting no change", "least_change_taken_as_resolved": "17%"}}}, "atoms_in_the_cell": {"Ga": 14, "O": 62, "Sn": 19, "Zn": 3}, "density_g_per_cm3": 6.346, "youngs_modulus_gpa": 155.973, "mean_coordination": 5.583, "mean_bond_length_angstrom": 2.03, "formation_energy_ev_per_atom": -1.845, "bulk_modulus_gpa": 135.372, "shear_modulus_gpa": 59.624, "failures": [], "structure_from_the_learned_potential": {"cubic_cell_side_angstrom": 10.516, "positions_angstrom": {"Ga": [[0.785, 3.097, 9.22], [5.216, 2.636, 5.906], [10.438, 6.325, 10.491], [9.91, 2.326, 4.86], [4.54, 5.619, 1.397], [3.229, 3.805, 3.832], [3.02, 5.985, 5.797], [3.744, 8.762, 3.193], [2.194, 2.995, 6.711], [5.789, 5.229, 7.779], [9.294, 0.485, 9.688], [7.915, 7.935, 3.276], [4.393, 2.96, 10.078], [8.761, 4.746, 2.879]], "O": [[4.557, 1.866, 1.226], [10.134, 3.304, 2.915], [8.397, 3.906, 1.194], [8.646, 6.426, 10.13], [4.33, 7.313, 2.1], [10.467, 5.918, 1.925], [0.086, 8.206, 0.378], [7.862, 1.32, 8.89], [4.84, 1.581, 8.897], [6.276, 7.0, 7.545], [4.191, 9.316, 4.931], [3.327, 4.151, 5.635], [7.282, 7.247, 5.07], [6.003, 9.955, 10.238], [10.48, 9.97, 8.841], [9.15, 6.236, 7.344], [3.615, 1.684, 6.461], [7.292, 9.669, 3.622], [0.829, 3.332, 5.495], [5.672, 3.99, 0.7], [2.08, 9.443, 7.65], [9.35, 1.169, 6.398], [1.461, 1.596, 7.86], [2.669, 10.335, 10.214], [7.272, 1.637, 2.129], [10.12, 2.023, 10.303], [1.125, 6.775, 9.033], [1.274, 0.24, 5.15], [7.14, 4.206, 8.613], [6.809, 9.436, 6.471], [2.324, 2.831, 2.541], [9.914, 3.62, 7.995], [7.982, 9.035, 8.721], [0.489, 4.509, 10.443], [0.659, 0.635, 1.71], [4.582, 6.696, 4.953], [8.717, 3.583, 5.687], [5.905, 4.402, 6.109], [6.576, 1.687, 6.681], [9.618, 5.596, 4.388], [5.725, 6.368, 0.029], [7.15, 3.847, 3.692], [1.885, 4.289, 8.03], [2.098, 5.297, 3.346], [2.485, 2.544, 10.254], [4.667, 9.645, 7.833], [1.874, 8.272, 3.413], [3.673, 6.685, 7.359], [3.391, 7.741, 9.931], [4.749, 4.687, 3.043], [9.524, 0.881, 3.715], [4.866, 9.704, 1.946], [2.959, 5.15, 0.574], [7.431, 6.166, 2.748], [7.225, 8.322, 1.387], [4.438, 4.489, 8.834], [9.807, 8.353, 3.363], [9.56, 9.036, 6.076], [4.654, 2.306, 4.129], [2.747, 0.032, 3.0], [8.701, 0.019, 0.86], [1.225, 6.351, 5.699]], "Sn": [[0.64, 9.971, 3.358], [0.357, 10.346, 6.896], [9.382, 1.829, 1.722], [8.155, 7.867, 7.002], [6.448, 10.511, 8.298], [7.334, 5.02, 10.47], [0.602, 6.755, 3.721], [2.641, 1.151, 1.302], [3.228, 0.531, 8.323], [5.048, 8.215, 6.379], [10.202, 4.957, 6.318], [5.095, 8.281, 0.424], [2.894, 5.816, 9.074], [5.812, 2.912, 2.488], [6.804, 10.268, 1.732], [1.527, 8.726, 9.579], [6.282, 5.58, 4.419], [8.187, 2.735, 7.448], [1.312, 4.363, 1.714]], "Zn": [[8.187, 10.357, 5.188], [8.571, 8.374, 10.481], [3.285, 0.536, 4.851]]}}, "structure_relaxed_by_dft": {"cubic_cell_side_angstrom": 10.496, "positions_angstrom": {"Ga": [[0.752, 3.032, 9.21], [5.155, 2.711, 5.916], [10.407, 6.292, 10.476], [9.876, 2.335, 4.85], [4.54, 5.581, 1.39], [3.196, 3.788, 3.834], [3.057, 5.964, 5.855], [3.724, 8.738, 3.145], [2.176, 2.955, 6.702], [5.622, 5.356, 7.774], [9.196, 0.384, 9.614], [7.866, 7.964, 3.265], [4.388, 2.9, 10.077], [8.758, 4.758, 2.857]], "O": [[4.555, 1.839, 1.234], [10.111, 3.285, 2.893], [8.39, 3.908, 1.162], [8.614, 6.436, 10.11], [4.345, 7.282, 2.09], [10.406, 5.893, 1.953], [0.131, 8.169, 0.411], [7.805, 1.389, 8.899], [4.823, 1.519, 8.877], [6.329, 7.107, 7.553], [4.293, 9.359, 4.822], [3.353, 4.104, 5.649], [7.116, 7.342, 5.064], [5.977, 9.914, 10.172], [0.032, 9.954, 8.83], [9.159, 6.254, 7.348], [3.601, 1.656, 6.455], [7.236, 9.706, 3.605], [0.835, 3.33, 5.47], [5.667, 3.988, 0.739], [2.093, 9.363, 7.596], [9.337, 1.181, 6.401], [1.45, 1.556, 7.841], [2.693, 10.277, 10.166], [7.253, 1.646, 2.08], [10.059, 1.954, 10.248], [1.11, 6.724, 9.0], [1.293, 0.261, 5.126], [7.065, 4.279, 8.548], [6.962, 9.536, 6.499], [2.315, 2.797, 2.533], [9.86, 3.627, 8.001], [8.073, 9.147, 8.804], [0.482, 4.47, 10.435], [0.641, 0.617, 1.69], [4.539, 6.713, 4.957], [8.697, 3.606, 5.68], [5.894, 4.467, 6.111], [6.521, 1.747, 6.675], [9.588, 5.61, 4.423], [5.697, 6.341, 10.465], [7.151, 3.84, 3.685], [1.835, 4.24, 8.018], [2.063, 5.276, 3.361], [2.462, 2.504, 10.236], [4.707, 9.613, 7.678], [1.864, 8.248, 3.434], [3.833, 6.411, 7.459], [3.361, 7.68, 9.91], [4.734, 4.68, 3.075], [9.495, 0.88, 3.701], [4.806, 9.692, 1.869], [2.921, 5.124, 0.626], [7.417, 6.17, 2.773], [7.16, 8.301, 1.398], [4.401, 4.369, 8.875], [9.77, 8.347, 3.359], [9.615, 8.996, 6.072], [4.643, 2.282, 4.128], [2.729, 0.015, 2.972], [8.656, 10.479, 0.857], [1.259, 6.325, 5.738]], "Sn": [[0.633, 9.96, 3.357], [0.384, 10.352, 6.881], [9.347, 1.81, 1.676], [8.234, 7.936, 7.133], [6.392, 0.09, 8.273], [7.31, 5.0, 10.409], [0.596, 6.743, 3.748], [2.629, 1.113, 1.274], [3.237, 0.454, 8.251], [5.316, 8.287, 6.152], [10.202, 4.95, 6.339], [5.071, 8.247, 0.38], [2.85, 5.705, 9.112], [5.799, 2.903, 2.504], [6.738, 10.264, 1.697], [1.533, 8.675, 9.54], [6.256, 5.572, 4.407], [8.118, 2.792, 7.439], [1.275, 4.329, 1.741]], "Zn": [[8.231, 10.37, 5.139], [8.599, 8.362, 0.082], [3.331, 0.569, 4.788]]}}, "run_times": ["melt and quench on the learned potential PET-MAD-S 1.6 (with VASP's single points, to correct its pressure), 6 runs (98 to 103 atoms): 2,680 to 4,796 s each on 16 vCPUs (AMD EPYC).", "r²SCAN+rVV10 relaxation in VASP, 6 runs (98 to 103 atoms): 670 to 3,891 s each on 16 vCPUs (AMD EPYC, Intel Xeon).", "r²SCAN response to a field in VASP, 4 runs (98 to 103 atoms): 1,501 to 4,433 s each on 16 vCPUs (AMD EPYC, Intel Xeon).", "r²SCAN+rVV10 force constants in VASP, 4 runs (98 to 103 atoms): 1,166 to 7,054 s each on 16 vCPUs (AMD EPYC, Intel Xeon).", "r²SCAN+rVV10 elastic constants in VASP, 6 runs (98 to 103 atoms): 1,982 to 12,379 s each on 16 vCPUs (AMD EPYC, Intel Xeon).", "HSE06 levels in VASP, 4 runs (98 to 103 atoms): 419 to 753 s each on 16 vCPUs (AMD EPYC).", "r²SCAN optical spectrum in VASP, 4 runs (98 to 103 atoms): 1,310 to 1,753 s each on 16 vCPUs (AMD EPYC, Intel Xeon)."]}